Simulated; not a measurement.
{"case": "H as an interstitial at the interface of Al(001) on GaAs(001), ending in As", "method": "The results below are calculated by density functional theory, and not measured. Each follows the name of its functional. The learned potential PET-MAD relaxed 131 starting structures. From its lowest, the roomiest holes and displacements of the best, r²SCAN in our DFT code (PAW, 500 eV, Gaussian smearing of 0.1 eV) relaxed 27 to 0.02 eV/Å on a shifted 3×3 k-mesh, and gave the listed sites' values on 5×5. The slab has a dipole correction. Its two ends are held, at the distance that PET-MAD's relaxation or else the clean cell gave, unless r²SCAN's stress across it was over 0.3 GPa and so reset that. HSE06, also in our DFT code, ran on the whole cell at r²SCAN's structures. Its value is its difference from r²SCAN on 3×3, added to r²SCAN's. Taking that on 2×2 instead moves the energies and shifts that are given by up to 0.03 eV. For 3 of HSE06's sites our DFT code warned that a state with a gap or unpaired electrons might lie lower, which wasn't pursued. Band edges are the bulk crystal's in the same functional, placed in the cell by the potential at its atoms. For the lower density, only each region's lowest site, and any undistorted rival of a distorted one, were relaxed again by r²SCAN in a wider cell, with spin where they had it and values on 3×3. The meshes leave a change of under about 0.03 eV between the densities unresolved. A site has spin only where a moment is given. Nothing has spin–orbit coupling.", "check_against_measurements": "Too few measurements were found to check this method on compounds: r²SCAN missed 5 measured shifts of the barrier, all but one by hydrogen at an unknown density, by 0.06 eV (root mean square), against 0.14 eV for guessing no change. At contacts on Si and Ge the same method failed its checks of both segregation energies and shifts. No measurement tested a segregation or partition energy at a contact on a compound, which site is lowest, the barriers themselves, or any value in HSE06 or at the lower density.", "numerical_checks": "In 24 cases at contacts, r²SCAN single points in VASP came within 0.08 eV of our DFT code's for one segregation energy each and any shift, and a finer k-mesh moved those by up to 0.04 eV. A longer search found no lower site for that energy but for a form of Se in Si that only a dense sheet can take. A slab thinner by a fifth moved four dopants' energies at one contact by up to 0.07 eV from the semiconductor's interior and 0.13 eV from the metal's.", "limits": "This is one ordered interface at 0 K, with one dopant atom in each cell. It has no steps, dislocations, vacancies, clusters or second phases, which can dominate a real sample, and nothing tests whether so much of the dopant would dissolve.", "interface": "Calculated figures here are r²SCAN's, unless another method is named. Al (fcc, space group Fm-3m, with a = 3.99 Å before straining) is laid with its (001) face on GaAs(001), and its [1 0 0] direction along the semiconductor's [1 1 0]. The semiconductor has r²SCAN's own lattice, and the contact is strained to fit it, by +0.4% both along that direction and across it. This orientation was picked because it fits a small cell, and needn't be the one in which a real film grows. The GaAs ends in a plane of 4 As. The next plane has 4 Al, and the one over it 8 Al. The bonds from the semiconductor to the contact, up to 1.2 times the sum of the covalent radii, are 8 As–Al of 2.50 Å. The slab has 29 Å of the semiconductor under 16 Å of the contact. The contact's far face is held on the strained crystal's sites, and is bare. Hydrogen closes 6 of the 8 bonds of the semiconductor's far face, and lone pairs fill the rest. The learned potential PET-MAD searched over where the contact begins and how the two lie, with single atoms of Al added or removed, and r²SCAN relaxed 10 of its lowest structures. The lowest of those was taken. Short anneals with that potential then found no lower arrangement of the same atoms. The search may have missed a lower structure, and kept only abrupt ones, so any mixing or further reaction of the two crystals is left out. The structure wasn't compared with a measured one.", "definitions": "The segregation energy is that of the cell with H on the lowest site found at the interface, less that with it on the lowest found in one side's interior, both as an interstitial. It is negative where the dopant prefers the interface, which reaches from about 2.9 Å under the boundary to 3.7 Å over it. The boundary is the height at which GaAs, below, meets Al. The energies in sites count from that lowest site at the interface. Every cell is neutral and has one dopant, so in an interior too the dopants form a sheet. Its carriers can pass to the other side, 1 to 2 nm away, so that reference isn't a bulk crystal's at a set Fermi level. The shift is the doped cell's barrier for electrons less the clean cell's, from the electrostatic potential at the deep atoms of each side, so that it includes any band bending in the first 1 to 2 nm. The barrier for holes changes by as much the other way. A barrier lies between the Fermi level and a band edge of bulk GaAs, and is negative where the Fermi level is in that band. H was also tried in place of Al, with DFT only where the potential put that near the lowest. Sites that replace different atoms are compared at the chemical potentials that the crystals GaAs and Al set. It wasn't tried in place of As or Ga, where it may lie lower.", "dopant_density_in_1e14_per_cm2": 1.56, "segregation_energy_eV": {"from the interior of GaAs": {"r2SCAN": -1.8, "HSE06": -1.88}, "from the interior of Al": {"r2SCAN": -0.68, "HSE06": -0.62}}, "electron_barrier_shift_eV": {"r2SCAN": 0.02, "HSE06": 0.01}, "lowest_site_at_the_interface": {"relaxed_in": "r2SCAN", "place": "the interface", "sort": "as an interstitial", "height_over_the_boundary_A": 0.8, "neighbours": "3 Al at 1.87 to 1.92 Å"}, "partition_energy_eV": {"inside Al less inside GaAs": {"r2SCAN": -1.12, "HSE06": -1.26}}, "barriers_eV": {"r2SCAN": {"clean": {"for electrons": 0.47, "for holes": 0.49}, "doped": {"for electrons": 0.49, "for holes": 0.47}}, "HSE06": {"clean": {"for electrons": 0.69, "for holes": 0.66}, "doped": {"for electrons": 0.7, "for holes": 0.65}}}, "at_a_lower_density_in_r2SCAN": {"dopant_density_in_1e14_per_cm2": 0.78, "segregation_energy_eV": {"from the interior of GaAs": null, "from the interior of Al": null}, "electron_barrier_shift_eV": null, "neighbours_at_the_interface": "3 Al at 1.81 to 1.97 Å"}, "sites": [{"relaxed_in": "r2SCAN", "place": "the interior of GaAs", "sort": "as an interstitial", "height_over_the_boundary_A": -14.3, "neighbours": "1 As at 1.64 Å and 1 Ga at 1.71 Å", "counts_as_the_interface": false, "energy_eV": {"r2SCAN": 1.8, "HSE06": 1.88}, "raises_the_upper_ends_levels_against_the_lowers_by_eV": {"r2SCAN": 0.84}}, {"relaxed_in": "r2SCAN", "place": "the interior of GaAs", "sort": "as an interstitial", "height_over_the_boundary_A": -13.2, "neighbours": "1 As at 1.61 Å", "moment_muB": {"r2SCAN": 0.9}, "counts_as_the_interface": false, "energy_eV": {"r2SCAN": 1.97}, "raises_the_upper_ends_levels_against_the_lowers_by_eV": {"r2SCAN": 0.21}}, {"relaxed_in": "r2SCAN", "place": "the interface", "sort": "as an interstitial", "height_over_the_boundary_A": -0.3, "neighbours": "1 As at 1.54 Å", "counts_as_the_interface": true, "energy_eV": {"r2SCAN": 0.88}, "electron_barrier_shift_eV": {"r2SCAN": -0.15}}, {"relaxed_in": "r2SCAN", "place": "the interface", "sort": "as an interstitial", "height_over_the_boundary_A": 0.2, "neighbours": "2 Al at 1.75 Å", "counts_as_the_interface": true, "energy_eV": {"r2SCAN": 0.15}, "electron_barrier_shift_eV": {"r2SCAN": 0.04}}, {"relaxed_in": "r2SCAN", "place": "the interface", "sort": "as an interstitial", "height_over_the_boundary_A": 0.8, "neighbours": "3 Al at 1.87 to 1.92 Å", "counts_as_the_interface": true, "energy_eV": {"r2SCAN": 0.0, "HSE06": 0.0}, "electron_barrier_shift_eV": {"r2SCAN": 0.02, "HSE06": 0.01}}, {"relaxed_in": "r2SCAN", "place": "the interface", "sort": "as an interstitial", "height_over_the_boundary_A": 2.3, "neighbours": "4 Al at 2.03 to 2.05 Å", "counts_as_the_interface": true, "energy_eV": {"r2SCAN": 0.49}, "electron_barrier_shift_eV": {"r2SCAN": 0.0}}, {"relaxed_in": "r2SCAN", "place": "the interior of Al", "sort": "as an interstitial", "height_over_the_boundary_A": 7.7, "neighbours": "4 Al at 1.84 to 1.85 Å", "counts_as_the_interface": false, "energy_eV": {"r2SCAN": 0.68, "HSE06": 0.62}}, {"relaxed_in": "r2SCAN", "place": "the interior of Al", "sort": "as an interstitial", "height_over_the_boundary_A": 8.8, "neighbours": "6 Al at 1.95 to 2.05 Å", "counts_as_the_interface": false, "energy_eV": {"r2SCAN": 0.77}}], "change_in_an_electrons_potential_energy": {"about": "In r²SCAN, with the dopant on that lowest site: the median over the other atoms in slices of 4 Å, against the deep atoms of GaAs.", "height_over_the_boundary_A": [-29, -26, -22, -18, -14, -10, -6, -2, 2, 6, 10, 14, 17], "eV": [0.0, 0.0, 0.0, 0.0, 0.0, 0.0, 0.0, 0.0, 0.0, -0.01, -0.02, -0.02, -0.01]}, "why_null": ["For the lower density's energy from GaAs, the lower density's energy from Al and the lower density's shift: the wider cell rearranged away from the dopant."], "structures": {"about": "Cartesian positions in Å, both relaxed in r²SCAN. The doped one has the lowest site at the interface, and began from PET-MAD's relaxed structure. Atoms count from 1.", "cell": [[8.0141, 0.0, 0.0], [0.0, 8.0141, 0.0], [0.0, 0.0, 59.9355]], "boundary_z": 36.67, "held_atoms": [1, 2, 8, 9, 15, 16, 22, 23, 29, 30, 31, 32, 33, 34, 122, 123, 127, 128, 132, 133, 137, 138, 142, 143, 147, 148, 152, 153, 157, 158], "clean": ["As 3.995 6.069 7.632", "Ga 6.172 2.026 9.239", "As 5.999 4.025 10.653", "Ga 8.002 7.999 12.073", "As 8.002 2.008 13.477", "Ga 2.000 6.017 14.912", "As 1.991 0.006 16.332", "As 3.995 1.874 8.020", "Ga 5.825 6.033 9.238", "As 5.998 0.018 10.654", "Ga 8.002 4.032 12.074", "As 8.002 6.016 13.508", "Ga 1.982 2.010 14.912", "As 1.991 4.013 16.332", "As 8.002 5.881 8.020", "Ga 1.818 2.026 9.239", "As 1.991 4.025 10.653", "Ga 3.995 0.025 12.075", "As 3.995 2.009 13.508", "Ga 5.989 6.017 14.912", "As 5.998 0.006 16.332", "As 8.002 2.061 7.632", "Ga 2.165 6.033 9.238", "As 1.992 0.018 10.654", "Ga 3.995 3.992 12.073", "As 3.995 6.015 13.478", "Ga 6.007 2.010 14.912", "As 5.998 4.013 16.332", "H 3.995 4.561 7.507", "H 3.995 0.508 7.383", "H 3.995 2.656 6.738", "H 8.002 6.661 6.736", "H 8.002 4.514 7.386", "H 8.002 0.553 7.507", "Ga 3.995 4.011 17.752", "As 3.994 6.016 19.169", "Ga 5.999 2.009 20.591", "As 5.998 4.013 22.011", "Ga 8.001 0.006 23.431", "As 8.001 2.009 24.850", "Ga 1.991 6.016 26.270", "As 1.990 0.006 27.690", "Ga 3.994 4.013 29.109", "Ga 3.995 0.008 17.752", "As 3.994 2.010 19.173", "Ga 5.997 6.017 20.591", "As 5.998 0.006 22.011", "Ga 8.001 4.013 23.431", "As 8.001 6.016 24.851", "Ga 1.990 2.009 26.270", "As 1.990 4.013 27.690", "Ga 3.994 0.006 29.109", "Ga 8.002 4.015 17.752", "As 8.001 6.017 19.173", "Ga 1.990 2.009 20.591", "As 1.991 4.013 22.011", "Ga 3.994 0.006 23.431", "As 3.994 2.009 24.851", "Ga 5.997 6.016 26.270", "As 5.997 0.006 27.690", "Ga 8.001 4.013 29.109", "Ga 8.002 0.004 17.751", "As 8.001 2.009 19.169", "Ga 1.992 6.017 20.591", "As 1.991 0.006 22.011", "Ga 3.994 4.013 23.431", "As 3.994 6.016 24.850", "Ga 5.998 2.009 26.270", "As 5.997 4.013 27.690", "Ga 8.001 0.006 29.109", "As 3.994 6.016 30.529", "Ga 5.997 2.009 31.949", "As 5.997 4.013 33.367", "Ga 8.000 0.005 34.785", "As 8.000 2.009 36.229", "Al 8.000 2.008 39.719", "Al 5.996 2.008 41.688", "Al 3.992 2.008 43.613", "Al 3.993 6.015 39.719", "Al 3.992 0.005 41.652", "Al 1.989 0.005 43.620", "Al 1.989 2.009 37.740", "As 3.994 2.009 30.529", "Ga 5.997 6.016 31.949", "As 5.997 0.006 33.367", "Ga 8.000 4.012 34.785", "As 8.000 6.016 36.229", "Al 5.996 0.005 39.626", "Al 5.996 6.015 41.688", "Al 3.992 6.015 43.613", "Al 5.996 4.012 39.626", "Al 3.992 4.012 41.652", "Al 1.989 4.012 43.620", "Al 1.989 6.016 37.740", "As 8.001 6.016 30.529", "Ga 1.990 2.009 31.949", "As 1.990 4.013 33.367", "Ga 3.993 0.005 34.785", "As 3.993 2.009 36.229", "Al 3.993 2.008 39.719", "Al 1.989 2.008 41.688", "Al 7.999 2.008 43.613", "Al 1.989 0.005 39.626", "Al 7.999 0.005 41.652", "Al 5.996 0.005 43.620", "Al 5.997 2.009 37.740", "As 8.001 2.009 30.529", "Ga 1.990 6.016 31.949", "As 1.990 0.006 33.367", "Ga 3.993 4.012 34.785", "As 3.993 6.016 36.229", "Al 1.989 4.012 39.626", "Al 1.989 6.015 41.688", "Al 7.999 6.015 43.613", "Al 8.000 6.015 39.719", "Al 7.999 4.012 41.652", "Al 5.996 4.012 43.620", "Al 5.996 6.016 37.740", "Al 5.996 2.008 45.585", "Al 3.992 2.008 47.532", "Al 1.988 2.008 49.483", "Al 7.998 2.008 51.447", "Al 6.001 2.008 53.435", "Al 3.992 0.005 45.579", "Al 1.988 0.005 47.539", "Al 7.999 0.005 49.479", "Al 5.995 0.004 51.447", "Al 3.997 0.004 53.435", "Al 5.996 6.015 45.585", "Al 3.992 6.015 47.532", "Al 1.988 6.015 49.483", "Al 7.998 6.015 51.447", "Al 6.001 6.015 53.435", "Al 3.992 4.012 45.579", "Al 1.988 4.012 47.539", "Al 7.999 4.012 49.479", "Al 5.995 4.011 51.447", "Al 3.997 4.011 53.435", "Al 1.988 2.008 45.585", "Al 7.999 2.008 47.532", "Al 5.995 2.008 49.483", "Al 3.991 2.008 51.447", "Al 1.994 2.008 53.435", "Al 7.999 0.005 45.579", "Al 5.995 0.005 47.539", "Al 3.991 0.005 49.479", "Al 1.988 0.004 51.447", "Al 8.004 0.004 53.435", "Al 1.988 6.015 45.585", "Al 7.999 6.015 47.532", "Al 5.995 6.015 49.483", "Al 3.991 6.015 51.447", "Al 1.994 6.015 53.435", "Al 7.999 4.012 45.579", "Al 5.995 4.012 47.539", "Al 3.991 4.012 49.479", "Al 1.988 4.011 51.447", "Al 8.004 4.011 53.435"], "doped": ["As 3.995 6.069 7.645", "Ga 6.172 2.026 9.251", "As 5.998 4.025 10.664", "Ga 8.002 7.998 12.082", "As 8.002 2.008 13.484", "Ga 2.000 6.016 14.917", "As 1.991 0.006 16.335", "As 3.995 1.874 8.033", "Ga 5.825 6.033 9.251", "As 5.998 0.018 10.664", "Ga 8.002 4.032 12.083", "As 8.002 6.015 13.515", "Ga 1.982 2.009 14.917", "As 1.991 4.013 16.335", "As 8.002 5.881 8.033", "Ga 1.818 2.026 9.251", "As 1.991 4.025 10.664", "Ga 3.995 0.025 12.083", "As 3.995 2.008 13.515", "Ga 5.989 6.016 14.917", "As 5.998 0.006 16.335", "As 8.002 2.061 7.645", "Ga 2.165 6.033 9.251", "As 1.991 0.018 10.664", "Ga 3.995 3.991 12.082", "As 3.995 6.015 13.484", "Ga 6.007 2.009 14.917", "As 5.998 4.013 16.335", "H 3.995 4.561 7.520", "H 3.995 0.508 7.396", "H 3.995 2.656 6.750", "H 8.002 6.661 6.749", "H 8.002 4.514 7.398", "H 8.002 0.553 7.519", "Ga 3.994 4.010 17.753", "As 3.994 6.016 19.169", "Ga 5.999 2.009 20.588", "As 5.998 4.012 22.006", "Ga 8.001 0.005 23.424", "As 8.001 2.008 24.841", "Ga 1.991 6.015 26.259", "As 1.990 0.005 27.676", "Ga 3.993 4.012 29.095", "Ga 3.994 0.008 17.753", "As 3.994 2.009 19.172", "Ga 5.997 6.016 20.588", "As 5.998 0.005 22.006", "Ga 8.001 4.012 23.424", "As 8.001 6.016 24.842", "Ga 1.990 2.008 26.259", "As 1.990 4.012 27.676", "Ga 3.992 0.005 29.095", "Ga 8.002 4.015 17.753", "As 8.001 6.016 19.172", "Ga 1.990 2.009 20.589", "As 1.991 4.012 22.006", "Ga 3.994 0.005 23.424", "As 3.994 2.008 24.842", "Ga 5.997 6.016 26.260", "As 5.997 0.005 27.679", "Ga 8.002 4.012 29.095", "Ga 8.002 0.003 17.753", "As 8.001 2.009 19.169", "Ga 1.992 6.016 20.589", "As 1.991 0.005 22.006", "Ga 3.994 4.012 23.424", "As 3.994 6.016 24.841", "Ga 5.998 2.008 26.260", "As 5.997 4.012 27.678", "Ga 8.002 0.005 29.095", "As 3.991 6.015 30.512", "Ga 5.997 2.008 31.926", "As 5.997 4.011 33.340", "Ga 7.996 0.005 34.759", "As 7.982 2.004 36.200", "Al 8.016 2.022 39.706", "Al 5.996 2.017 41.671", "Al 3.993 2.007 43.609", "Al 3.977 6.000 39.706", "Al 3.998 0.004 41.633", "Al 1.989 0.004 43.612", "Al 1.990 2.096 37.660", "As 3.991 2.008 30.512", "Ga 5.997 6.015 31.926", "As 5.997 0.004 33.340", "Ga 7.992 4.012 34.766", "As 7.982 6.020 36.200", "Al 5.996 0.004 39.607", "Al 5.996 6.006 41.671", "Al 3.993 6.015 43.608", "Al 5.996 4.011 39.615", "Al 3.996 4.011 41.654", "Al 1.989 4.011 43.598", "Al 1.990 5.928 37.659", "As 8.003 6.015 30.512", "Ga 1.990 2.011 31.935", "As 1.990 4.012 33.357", "Ga 3.997 0.004 34.760", "As 4.012 2.004 36.200", "Al 3.976 2.022 39.706", "Al 1.989 1.999 41.688", "Al 7.998 2.007 43.609", "Al 1.989 0.004 39.607", "Al 7.993 0.004 41.633", "Al 5.996 0.004 43.608", "Al 5.996 2.008 37.728", "As 8.003 2.009 30.512", "Ga 1.990 6.012 31.935", "As 1.990 0.004 33.349", "Ga 4.002 4.011 34.766", "As 4.012 6.019 36.200", "Al 1.989 4.011 39.617", "Al 1.989 6.023 41.688", "Al 7.998 6.015 43.608", "Al 8.016 6.000 39.707", "Al 7.995 4.011 41.654", "Al 5.996 4.011 43.609", "Al 5.997 6.015 37.728", "Al 5.995 2.009 45.576", "Al 3.992 2.009 47.532", "Al 1.988 2.010 49.487", "Al 7.998 2.008 51.447", "Al 6.001 2.008 53.436", "Al 3.990 0.004 45.568", "Al 1.988 0.004 47.537", "Al 7.993 0.004 49.475", "Al 5.995 0.005 51.447", "Al 3.997 0.005 53.436", "Al 5.995 6.013 45.576", "Al 3.992 6.013 47.532", "Al 1.988 6.013 49.487", "Al 7.998 6.015 51.447", "Al 6.001 6.015 53.436", "Al 3.994 4.011 45.568", "Al 1.988 4.011 47.539", "Al 7.996 4.011 49.479", "Al 5.995 4.012 51.447", "Al 3.997 4.012 53.436", "Al 1.988 2.014 45.581", "Al 7.999 2.009 47.532", "Al 5.995 2.006 49.482", "Al 3.991 2.008 51.447", "Al 1.994 2.008 53.436", "Al 8.000 0.004 45.568", "Al 5.995 0.004 47.528", "Al 3.997 0.004 49.475", "Al 1.988 0.005 51.447", "Al 8.004 0.005 53.436", "Al 1.988 6.009 45.581", "Al 7.999 6.013 47.532", "Al 5.995 6.017 49.482", "Al 3.991 6.015 51.447", "Al 1.994 6.015 53.436", "Al 7.997 4.011 45.568", "Al 5.995 4.011 47.538", "Al 3.994 4.011 49.479", "Al 1.988 4.012 51.447", "Al 8.004 4.012 53.436", "H 1.988 4.014 37.745"]}, "run_times": ["r²SCAN relaxation in our DFT code, 27 runs (158 to 159 atoms): 235 to 655 s each on 16 vCPUs (AMD EPYC).", "search of the dopant's sites with the learned potential PET-MAD (158 atoms): 397 s on 16 vCPUs (Intel Xeon).", "r²SCAN single point in our DFT code, 18 runs (1 to 159 atoms): 11 to 942 s each on 16 vCPUs (AMD EPYC).", "r²SCAN relaxation in our DFT code, 11 runs (159 to 317 atoms): 375 to 846 s each on 32 vCPUs (AMD EPYC).", "r²SCAN single point in our DFT code, 6 runs (159 to 317 atoms): 181 to 818 s each on 32 vCPUs (AMD EPYC).", "HSE06 single point in our DFT code, 4 runs (158 to 159 atoms): 239 to 672 s each on 60 vCPUs (Intel Xeon).", "HSE06 single point in our DFT code, 4 runs (158 to 159 atoms): 121 to 209 s each on 32 vCPUs (AMD EPYC).", "r²SCAN band edges of a bulk crystal in our DFT code, 2 runs (2 atoms): 5 to 7 s each on 16 vCPUs (AMD EPYC).", "HSE06 band edges of a bulk crystal in our DFT code (2 atoms): 8 s on 16 vCPUs (AMD EPYC)."]}